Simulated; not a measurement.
{"formula": "ZrCuSiAs", "space_group": "P4/nmm", "property": "Seebeck coefficient against doping and temperature", "of": {"carriers": "holes"}, "method": {"name": "Boltzmann equation at a constant relaxation time, on r²SCAN's bands with spin–orbit coupling", "program": "The DFT code and BoltzTraP2 26.3.1", "known_error": "In our tests on six undoped semimetals at 300 K, it had the wrong sign in four, and missed the measured coefficients by 9 to 177 μV/K. In later tests with the DFT code on ScAs and WSi₂, whose bands overlap by over 1 eV, it had the right signs, and missed their small coefficients by up to 7 μV/K. Our only test on a doped crystal whose bands overlap by over 0.1 eV in r²SCAN was Cu₃SbSe₄, which is really a semiconductor, and there it missed measured coefficients by up to 340 μV/K. Our checks add no k-points between the lines that a note describes, so a value can occasionally be off by several times what they show, above all where many bands cross near an edge, as in a supercell."}, "notes": ["Each mass is that of one parabolic band with as many holes and the same conductivity or Seebeck coefficient. Those are of the holes alone, and count the undoped crystal's own among them.", "The values without an axis are for grains of all orientations side by side.", "While one sign of carrier conducts, the coefficient depends on how the relaxation time changes with energy, and not on its length. The second set of values has scattering in proportion to the density of states, which in doped crystals missed measurements by more, nearly always falling short, and sometimes had the wrong sign. Among undoped semimetals it had the measured sign in CoSi, NbP, NbAs, TaAs and ScAs, but on r²SCAN's bands not in Fe₂VAl.", "Doping only moves the Fermi level in the static crystal's bands, which is crude at 10²¹ per cm³. Phonon drag and polarons are left out, and whether the crystal can be so doped or so heated isn't calculated."], "caution": "Some of these results are doubtful; see the notes after them.", "values": {"net_doping_per_cm3": [1e+18, 1e+19, 1e+20, 1e+21], "seebeck_coefficient_microvolt_per_K": {"300 K": [-6, -7, -7, -15], "600 K": [-13, -13, -14, -18], "900 K": [-17, -17, -17, -14]}, "seebeck_coefficient_with_scattering_by_density_of_states_microvolt_per_K": {"300 K": [1, 1, 0, -9], "600 K": [1, 1, -1, -12], "900 K": [0, 0, -2, -12]}, "seebeck_coefficient_by_axis_microvolt_per_K": {"a": {"300 K": [-7, -7, -8, -18], "600 K": [-15, -15, -16, -22], "900 K": [-19, -19, -20, -19]}, "c": {"300 K": [-1, -1, -1, 1], "600 K": [-1, -1, -1, 6], "900 K": [-1, -1, 0, 11]}}, "conductivity_over_relaxation_time_1e18_per_ohm_m_s": {"300 K": [220, 220, 220, 190], "600 K": [220, 220, 220, 190], "900 K": [220, 220, 210, 200]}, "conductivity_over_relaxation_time_by_axis_1e18_per_ohm_m_s": {"a": {"300 K": [290, 290, 290, 240], "600 K": [290, 290, 280, 240], "900 K": [280, 280, 280, 250]}, "c": {"300 K": [88, 88, 88, 88], "600 K": [88, 88, 88, 89], "900 K": [90, 90, 90, 92]}}, "undoped_seebeck_coefficient_microvolt_per_K": {"300 K": -6, "600 K": -13, "900 K": -17}, "undoped_seebeck_coefficient_with_scattering_by_density_of_states_microvolt_per_K": {"300 K": 1, "600 K": 1, "900 K": 0}, "undoped_seebeck_coefficient_by_axis_microvolt_per_K": {"a": {"300 K": -7, "600 K": -15, "900 K": -19}, "c": {"300 K": -1, "600 K": -1, "900 K": -1}}, "undoped_conductivity_over_relaxation_time_1e18_per_ohm_m_s": {"300 K": 220, "600 K": 220, "900 K": 220}, "undoped_conductivity_over_relaxation_time_by_axis_1e18_per_ohm_m_s": {"a": {"300 K": 290, "600 K": 290, "900 K": 280}, "c": {"300 K": 88, "600 K": 88, "900 K": 90}}, "undoped_carriers_of_each_sign_per_cm3": {"300 K": 7.3e+20, "600 K": 7.8e+20, "900 K": 8.7e+20}, "fermi_level_below_the_valence_band_top_eV": {"300 K": [0.43, 0.43, 0.44, 0.55], "600 K": [0.44, 0.44, 0.45, 0.55], "900 K": [0.44, 0.44, 0.45, 0.55]}, "conductivity_mass_in_electron_masses": {"300 K": [0.2, 0.2, 0.21, 0.27], "600 K": [0.22, 0.22, 0.22, 0.29], "900 K": [0.24, 0.24, 0.25, 0.31]}, "seebeck_mass_in_electron_masses": {"300 K": [0.46, 0.46, 0.46, 0.42], "600 K": [0.49, 0.49, 0.49, 0.52], "900 K": [0.55, 0.55, 0.55, 0.62]}, "overlap_of_these_bands_eV": 0.7}, "structure": {"origin_choice": 2, "cell": {"a": 3.65, "c": 9.707}, "sites": [["Zr", "2c", 0.25, 0.25, 0.2785], ["Cu", "2a", 0.75, 0.25, 0], ["Si", "2b", 0.75, 0.25, 0.5], ["As", "2c", 0.25, 0.25, 0.8245]], "relaxed_in": "r²SCAN", "starting_structure": "a calculated one from the Materials Project"}, "ground_state": {"method": "r²SCAN", "program": "dft", "energy_above_hull_meV_per_atom": 14, "magnetic_order": "none"}, "notes_on_the_results": {"notes": ["The undoped crystal's own electrons and holes change the coefficient by 10 μV/K or more up to 10²¹ per cm³ at 300 K, up to 10²¹ at 600 K and up to 10²¹ at 900 K, and the second set's often at heavier doping and lower temperature too. Those values, of which some even have their sign reversed, hang on the overlap, and on giving electrons and holes the same relaxation time. r²SCAN can close a real gap. HSE06 gives these bands no gap.", "The bands have an overlap of 0.70 eV, against an overlap of 0.73 eV without spin–orbit coupling. A narrow gap or an overlap can change much with the method, and these results with it.", "Within 0.3 eV of their top, the valence bands have maxima at a point near k = (0.17, 0.16, 0.5) (4 valleys). Here k is in the reciprocal axes of the conventional cell. Valleys with a barrier of under 15 meV between them count as one. Where two bands cross, the interpolation can make the crossing look like a valley.", "The sums count the calculated bands' states within 1.2 eV of the band edges, with BoltzTraP2's limit on the Fermi function's argument (fd._FD_XMAX) set to 60. For the second set, our script finds the mean squared velocity at each energy in bins of 0.005 meV, on up to eight randomly shifted k-meshes.", "BoltzTraP2 interpolated the bands from 1,653 k-points that symmetry leaves distinct, and misses further points in and around the overlap by about 8 meV. The crystal's lattice planes lie up to 9.7 Å apart, so each k-point near a band edge was put on a line of 12 across the zone, at right angles to those planes. As a check, the sums were repeated with lines of half as many, and with a Fourier series that is smoother from one line to the next, and on a coarser mesh of the interpolated bands, each time with other random shifts. That changes the given tables of Seebeck coefficients and conductivities by 2% or less, with a coefficient's size taken as at least 86 μV/K and at most 500.", "If the real crystal has a gap, even HSE06 may leave it too narrow or closed, since the structure was relaxed without one, which can move the bonds that set it.", "The undoped values hang on the overlap, and the coefficient above all on the assumption that electrons and holes have the same relaxation time. At 300 and 600 K the two sets disagree even in its sign, so the bands alone don't settle it.", "No doping that was calculated gives the coefficient the carriers' own sign, so they have no power factor."]}, "run_times": {"this_property": ["r²SCAN+SOC single point with band energies, 4 runs (8 atoms, 384 k-points): from 17 s (bands at 40 k-points) to 44 s (bands at 255 k-points) on 16 vCPUs (AMD EPYC), summing to 2.4 min.", "r²SCAN+SOC single point with band energies, 4 runs (8 atoms, 384 k-points): from 2.0 min to 4.8 min (both of those: bands at 242 k-points) on 4 vCPUs (Intel Xeon), summing to 14 min.", "BoltzTraP2, band interpolation and Boltzmann transport, 4 runs (8 atoms, 8 bands): from 66 s to 2.5 min (both of those: 1,653 irreducible k-points) on 4 vCPUs (Intel Xeon), summing to 7.4 min.", "BoltzTraP2, band interpolation and search for valleys (8 atoms, 8 bands, 692 irreducible k-points): 18 s on 4 vCPUs (Intel Xeon).", "Together these used 2.1 vCPU-hours."]}}